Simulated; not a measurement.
{"formula": "ThNi", "space_group": "Pnma", "property": "magnetic moments under pressure", "method": {"name": "r²SCAN, from cells of slightly less and more volume with the shape and atoms relaxed, at 0 K", "program": "dft", "known_error": "In our tests of r²SCAN on three strongly magnetic metals, the net moment's fall with pressure was within 12% of the measured one in two of them, but three times too small in YFe₂, and in 29 crystals whose d ln m/d ln V was 1 or more, another meta-GGA found no magnetic order in half, and typically differed by a factor of two in the rest."}, "notes": ["The values leave out spin–orbit coupling."], "caution": "The crystal's structure or ground state is in some doubt; see the notes after the results.", "structure": {"cell": {"a": 14.01, "b": 4.272, "c": 5.728}, "sites": [["Th", "4c", 0.0338, 0.25, 0.2474], ["Th", "4c", 0.2838, 0.25, 0.0503], ["Ni", "4c", 0.1044, 0.25, 0.7666], ["Ni", "4c", 0.3554, 0.25, 0.5412]], "relaxed_in": "r²SCAN", "starting_structure": "a measured one from the Crystallography Open Database"}, "values": {"log_moment_slope_with_log_volume": null, "hydrostatic_bulk_modulus_GPa": 82.3}, "ground_state": {"method": "r²SCAN", "program": "dft", "energy_above_hull_meV_per_atom": 0, "magnetic_order": "ferromagnetic", "kind_of_order_is_decided_in_this_method": false}, "notes_on_the_results": {"notes": ["With 2% less and more volume (steps of 0.02 in ln V), and the shape and atoms relaxed, in the same magnetic order, the pressure changes by +1.77 and −1.52 GPa, which is a bulk modulus of 82.3 GPa. Each 1% of volume changes a by 0.43%, b by 0.19% and c by 0.37%.", "The moments are lost when stretched, so no slope is given. From the squeezed cell to the stretched one, the integral of the spin density's size is 0.089, 0.078 and 0.000 μB per atom.", "The remaining notes are on the crystal's structure and ground state.", "The magnetic order is undecided, since the lowest states are too close to rank with confidence. DFT often gives a metal weak moments that the real one lacks, so this one's may not be real."]}, "run_times": {"this_property": ["r²SCAN relaxation in a fixed cell, 13 runs (16 atoms, 288 k-points, spin-polarised): from 2.9 min (4 steps) to 11 min (10 steps) on 16 vCPUs (AMD EPYC), summing to 77 min."]}}